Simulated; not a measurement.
{"formula": "ScAl", "space_group": "Pm-3m", "property": "dilute substitutional solute", "of": {"solute": "Te"}, "method": {"name": "r²SCAN supercell, relaxed in a fixed cell and corrected for its strain", "program": "dft", "known_error": "In pure non-magnetic metals, plain r²SCAN missed 22 measured heats of solution by 0.13 eV on average and up to 0.5, 32 changes of volume by 0.6 Å³ and up to 3.8, with transition metals' the worst, and 18 bindings with a vacancy by 0.07 eV and up to 0.2, and all three heats at saturation were 0.3 to 0.7 eV too high; no compound was checked."}, "notes": ["One atom of Te took the place of one of Al or Sc in a supercell of 54 atoms that repeats every 10.1 Å, and the atoms were relaxed in the fixed cell. Each of two unlike sites was calculated.", "The remaining notes are on the crystal's structure and ground state.", "A real form can lie above another if it is made at high pressure or temperature. DFT can also misrank two forms, as r²SCAN puts rutile above anatase, and hcp Co above bcc."], "caution": "The crystal's structure or ground state is in some doubt; see the notes after the results.", "values": {"replaces": "Al", "heat_of_solution_from_its_element_eV": -0.03, "chemical_potential_of_the_replaced_atom_for_that_heat_from_its_element_eV": -0.76, "heat_of_solution_at_saturation_eV": 2.48, "change_of_volume_Å3_per_solute_atom": 11.4, "strongest_binding_with_a_neighbouring_vacancy_that_is_not_rare_at_that_chemical_potential_eV": 0.68, "that_vacancy_is_of": "Al"}, "structure": {"cell": {"a": 3.37}, "sites": [["Sc", "1a", 0, 0, 0], ["Al", "1b", 0.5, 0.5, 0.5]], "relaxed_in": "r²SCAN", "starting_structure": "a calculated one from the Materials Project"}, "ground_state": {"method": "r²SCAN", "program": "dft", "energy_above_hull_meV_per_atom": 6, "magnetic_order": "none"}, "notes_on_the_results": {"notes": ["Its heat of solution on Al is −0.03 eV, counted from trigonal Te (space group P3_121), so dissolving it gives off heat. That is for the growth of the host that favours the solute most, with a chemical potential, counted from the element at 0 K, of −0.76 eV for Al, in equilibrium with solid Sc₂Al from the Materials Project. The heat would be 1.57 eV on Sc, in the growth that favours each. So those differences needn't be site preferences. The Te prefers the site of Al to that of Sc by 1.72 eV where the host is grown poorest in Al, and the site of Al to that of Sc by 1.49 eV where it is poorest in Sc. At saturation the heat on Al is 2.48 eV, with chemical potentials, counted from the elements at 0 K, of −2.40 eV for Te and −0.65 eV for Al, in equilibrium with solid ScAl₂ from the Materials Project and solid Sc₅Al₂Te₂ (structure by analogy). That heat depends on how stable solid Sc₅Al₂Te₂ really is, for which only a predicted structure was used. The higher the heat at saturation, the less dissolves.", "With the Te on Al, relaxing moves the nearest atoms: 8 Sc by 0.02 Å outwards; 6 Al by 0.14 Å outwards. The Te stays on the site, and as nearest neighbours has 8 Sc at 2.94 Å and 6 Al at 3.51 Å. By the cell's stress and the host's bulk modulus, each atom of Te would swell the crystal by 11.4 Å³, or 60% of a mean atom's volume. For the fixed cell's strain, 0.02 eV has been taken off its energy there. This state has no moments, and no run started with one on the solute.", "Its binding energy with a vacancy of Al at 3.37 Å is 0.68 eV, so they attract. There the Te, which is on Al, moves 0.19 Å towards the empty site. With other neighbours it is 0.31 eV for Sc at 2.92 Å. Each is counted from the solute and the vacancy in cells of their own, with every cell corrected for its strain. A lone vacancy takes 0.65 eV on Al and 1.17 eV on Sc, in the growth for which the heat of solution is given. A kind that takes over 0.3 eV more than the cheapest is rare, and its binding doesn't count. In the cell that gives the binding of 0.68 eV, one Sc lies 7.3 Å away, about as far as the supercell reaches, yet its bond to one Sc, which is 7.3 Å from the defect, goes from 3.37 to 3.15 Å. So the distortion may be that of the defect and its copies together, and a lone one's may differ.", "With the Te on Sc, a check fails. One Al lies 8.8 Å away, about as far as the supercell reaches, yet its bond to one Al, which is 7.3 Å from the defect, goes from 3.37 to 3.79 Å. So the distortion may be that of the defect and its copies together, and a lone one's may differ. That bears only on a much dearer site's figure.", "No site between the atoms was calculated. Each cell was relaxed again after the Te, or a lone vacancy's neighbour, had been pushed 0.3 Å off its place, so that no symmetry could hold it. That lowered the cell's energy by 0.40 eV for the lone Te on Sc, and the results above are for that form. A lower form may still have been missed. Zero-point motion and the entropy of vibrations are left out.", "The remaining notes are on the crystal's structure and ground state.", "The crystal lies 6 meV per atom above another structure of this formula, one from OQMD in space group Pbam."]}, "run_times": {"this_property": ["Choice of a supercell: 4 s on 16 vCPUs (AMD EPYC).", "r²SCAN single point (2 atoms, 3,456 k-points): 5 s on 4 vCPUs (AMD EPYC).", "r²SCAN single point (53 atoms, 3×3×3 k-mesh, spin-polarised): 22 s on 16 vCPUs (AMD EPYC).", "r²SCAN single point, 2 runs (2 atoms, 3,456 k-points): 5 to 6 s each on 4 vCPUs (AMD EPYC).", "r²SCAN single point, 13 runs: from 18 s (54 atoms, 3×3×3 k-mesh, spin-polarised) to 2.9 min (54 atoms, 128 k-points) on 16 vCPUs (AMD EPYC), summing to 11 min.", "r²SCAN relaxation in a fixed cell, 18 runs (3×3×3 k-mesh): from 10 s (54 atoms, 5 steps) to 97 s (53 atoms, 6 steps) on 16 vCPUs (AMD EPYC), summing to 12 min.", "r²SCAN relaxation in a fixed cell (53 atoms, 3×3×3 k-mesh, 6 steps): 18 s on 16 vCPUs (AMD EPYC).", "Together these used 6.3 vCPU-hours.", "Its runs, timed or not, include those on the perfect crystal, but not any shared ones behind its elements' energies and its competing phases."]}}